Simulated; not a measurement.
{"formula": "ErPt2", "space_group": "Fd-3m", "property": "relaxed structure and ground state", "method": {"name": "r²SCANh", "program": "our DFT code", "in_general": "The crystal is relaxed with density functional theory in our DFT code, a plane-wave PAW code, using r²SCANh, a hybrid of r²SCAN with a tenth of exact exchange, with spin. DFT starts from a learned potential's guess (PET-MAD or PET-OMat) where that lies near the starting structure, and from the starting structure too where the guess goes far. A few collinear magnetic orders are tried wherever a moment survives, and the relaxation keeps the starting symmetry unless such an order lowers it. All this is at 0 K, for perfectly ordered crystals, without zero-point energy, spin–orbit coupling, a Hubbard U or long-range dispersion forces. Here r²SCAN relaxes each crystal first and searches its magnetic orders. r²SCANh then relaxes it again on a coarser k-mesh, and its energy is corrected to the usual mesh by the change that r²SCAN shows between the two. That leaves an error of about 2 meV per atom in an insulator, and up to 20 in a metal. Where both functionals give a crystal no moments and a gap of over 0.15 eV, and r²SCAN shows that the coarser mesh displaces its structure, that is corrected in the same way.", "caveats": ["Holding 4f in the core can leave false steps in formation energy against La and Lu, which keep it in the valence. We haven't measured them in r²SCANh. A frozen 4f shell overstates the lanthanides' contraction. In our r²SCAN tests against measured cells, insulators' volumes were typically 2% too large with Pr or Nd and 1 to 2% too small with Dy to Tm, against 0.5% too large with Y, La or Lu.", "Our PAW files hold the 4f electrons of Er in the core, as those of a trivalent ion, so its 4f moments and levels are left out unless a method treats that shell by name."]}, "notes": ["Er is calculated as trivalent, with its 4f electrons held in the core, so their moment and levels are left out. Its PAW file is pslibrary's, regenerated by Quantum ESPRESSO 7.5's atomic code with an added f projector that was set by agreement with VASP.", "Holding 4f in the core can leave false steps in formation energy against La and Lu, which keep it in the valence. We haven't measured them in r²SCANh. A frozen 4f shell overstates the lanthanides' contraction. In our r²SCAN tests against measured cells, insulators' volumes were typically 2% too large with Pr or Nd and 1 to 2% too small with Dy to Tm, against 0.5% too large with Y, La or Lu.", "r²SCANh began from r²SCAN's result, and ran on a coarser k-mesh. Its energy is corrected to the usual mesh by the change that r²SCAN shows between the two, which in a metal leaves it uncertain by 5 to 20 meV per atom."], "values": {"volume_Å3_per_atom": 18.14, "density_g_per_cm3": 17.01, "band_gap_eV": 0.0, "magnetic_order_without_4f_moments": "none"}, "structure": {"origin_choice": 2, "cell": {"a": 7.579}, "sites": [["Er", "8a", 0.125, 0.125, 0.125], ["Pt", "16d", 0.5, 0.5, 0.5]], "relaxed_in": "r²SCANh", "starting_structure": "a measured one from the Crystallography Open Database", "before_relaxation": {"space_group": "Fd-3m", "origin_choice": 2, "cell": {"a": 7.575}, "sites": [["Er", "8a", 0.125, 0.125, 0.125], ["Pt", "16d", 0.5, 0.5, 0.5]]}}, "measured": ["Measured at an unlisted temperature: a = 7.575 Å (Transactions of the Metallurgical Society of AIME 236, 1509, 1966; COD 1524291). The relaxed volume is 0.2% larger."], "notes_on_the_results": {"notes": ["Relaxed ErPt₂: space group Fd-3m, 6 atoms in the primitive cell, 18.14 Å³ per atom, 17.01 g/cm³", "Neighbours: Er has 12 Pt at 3.14 Å and 4 Er at 3.28 Å. Pt has 6 Pt at 2.68 Å and 6 Er at 3.14 Å [icosahedron].", "Formation energy: −1.265 eV per atom, from hcp Er (space group P6_3/mmc) and fcc Pt (space group Fm-3m, ferromagnetic in the lowest state that our search found in r²SCANh, unlike the real metal).", "Magnetism: no moments. Er's 4f moment is left out, since its 4f electrons are held in the core. No lower state with moments came from a search in r²SCAN, or from a start with high spins in r²SCANh.", "r²SCAN had relaxed the crystal to 18.29 Å³ per atom.", "Band gap (r²SCANh): none, so it is a metal."]}, "run_times": {"this_calculation": ["Our DFT code, r²SCAN single point, 13 runs: from 4 s (6 atoms, 7×7×7 k-mesh, light settings) to 21 s (12 atoms, 256 k-points, spin-polarised, light settings) on 4 vCPUs (Intel Xeon), summing to 1.8 min.", "Our DFT code, r²SCAN single point (12 atoms, 216 k-points, spin-polarised, light settings): 21 s on 16 vCPUs (Intel Xeon).", "Our DFT code, r²SCAN relaxation (6 atoms, 7×7×7 k-mesh, 5 steps): 7 s on 4 vCPUs (Intel Xeon).", "Our DFT code, r²SCANh single point, 3 runs (6 atoms, 5×5×5 k-mesh): from 19 s to 54 s (spin-polarised) on 16 vCPUs, summing to 2.1 min.", "Our DFT code, r²SCANh relaxation (6 atoms, 5×5×5 k-mesh, 4 steps): 1.8 min on 16 vCPUs (AMD EPYC).", "Together these used 75 vCPU-minutes."]}}